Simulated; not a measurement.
{"formula": "Rb4GeS4", "space_group": "P4_2/nmc", "property": "band gap", "method": {"name": "HSE06, without phonons or spin–orbit coupling, but for the values that name the coupling", "program": "dft", "known_error": "In our tests on 150 semiconductors to which it gave 1 to 4 eV, HSE06 missed the measured gap by 0.3 eV on average, and was up to about 1 eV too narrow in ionic ones."}, "caution": "The crystal's structure or ground state is in some doubt; see the notes after the results.", "structure": {"origin_choice": 2, "cell": {"a": 9.102, "c": 6.903}, "sites": [["Rb", "8g", 0.25, 0.0268, 0.5951], ["Ge", "2a", 0.75, 0.25, 0.75], ["S", "8g", 0.25, 0.5458, 0.0715]], "relaxed_in": "r²SCAN+rVV10", "starting_structure": "a calculated one from the Alexandria database"}, "values": {"band_gap_eV": 3.6, "gap_type": "direct", "valence_top_at": "Γ", "conduction_bottom_at": "Γ", "least_direct_gap_eV": 3.6, "band_gap_with_spin_orbit_eV": 3.59}, "ground_state": {"method": "r²SCAN+rVV10", "program": "dft", "energy_above_hull_meV_per_atom": 19, "band_gap_eV": 2.9, "magnetic_order": "none"}, "notes_on_the_results": {"notes": ["The gap with spin–orbit coupling is HSE06's, less the 0.01 eV that the coupling takes from the gap in r²SCAN on this structure.", "The remaining notes are on the crystal's structure and ground state.", "The crystal lies 19 meV per atom above another structure of this formula, one built by analogy with a form of K₄GeS₄, in space group P-43n."]}, "run_times": {"this_property": ["HSE06 single point with band energies (18 atoms, 16 k-points, bands at 2 k-points): 25 s on 16 vCPUs (AMD EPYC).", "r²SCAN single point, 2 runs (18 atoms): 13 s (16 k-points) and 14 s (72 k-points) on 4 vCPUs (AMD EPYC).", "r²SCAN single point with band energies (18 atoms, 16 k-points, bands at 27 k-points): 10 s on 16 vCPUs (Intel Xeon).", "r²SCAN single point with band energies (18 atoms, 16 k-points, bands at 3 k-points): 12 s on 4 vCPUs (Intel Xeon).", "r²SCAN+SOC single point with band energies (18 atoms, 16 k-points, with a search for the band edges over many further k-points): 17 s on 16 vCPUs (Intel Xeon).", "Together these used 16 vCPU-minutes.", "Of these, the runs added for a study of the band edges with spin–orbit coupling (methods run: r²SCAN, r²SCAN+SOC) used 9.8 vCPU-minutes.", "A calculation may also rest on runs that weren't added for it."]}}